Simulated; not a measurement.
{"formula": "MgZn3Se4", "space_group": "P-43m", "property": "a dopant's or impurity's charge states, levels and formation energy", "of": {"defect": "interstitial Fe"}, "series": ["Guests between the atoms in MgZn3Se4 (P-43m)", "Fe between the atoms in different crystals"], "results": {"r²SCAN": {"method": {"name": "r²SCAN supercell at one k-point, searched from several starting structures in PBEsol, corrected for its size, and set against HSE06's band edges, with the energies of the states that are stable or nearly so from a larger supercell of 96 atoms", "program": "VASP 6.6.1 for the supercells and the alignment of the band edges, and our DFT code for the host's permittivities, gap in HSE06 and competing phases, with our own scripts for the search, the relaxations and the size correction", "known_error": "As it's run here, against 10 measured levels of interstitials (all in Si or Ge), this method was 0.08 eV off on average, or 7% of the gap (18% at worst), where guessing mid-gap is 27% off. Any that it didn't find in the gap (2) count as at its edge. That passed our mark. The tests of the method as it's run here weren't blind: the calculation, and our rules for which values count, were refined after results on those cases had been seen, though nothing was fitted to them. Formation energies were checked only for 8 interstitial 3d metals in Si, and were 0.43 eV (16%) from measured ones on average, and mostly too low.", "formation_energies": "They are VASP's, all lowered by 0.03 eV, which is our DFT code's difference from it on single points at a charge of +1, each with its own elements. That is because VASP's PAW files here are lighter."}, "values": {"host_band_gap_in_HSE06_eV": 2.64, "stable_charges": [3, 2, 1, 0], "transition_levels": [{"charges": "+3/+2", "above_valence_band_eV": 0.08, "below_conduction_band_eV": 2.56}, {"charges": "+2/+1", "above_valence_band_eV": 1.06, "below_conduction_band_eV": 1.57}, {"charges": "+1/0", "above_valence_band_eV": 2.54, "below_conduction_band_eV": 0.1}], "formation_energy_with_fermi_level_at_valence_band_top_eV": {"+3": -0.43, "+2": -0.35, "+1": 0.71, "0": 3.25, "-1": 6.54}, "formation_energy_with_fermi_level_in_mid_gap_eV": 2.03, "growth_for_these_energies": {"favours_the_defect": "most", "chemical_potentials_from_elements_at_0_K_eV": {"Fe": 0.0}, "in_equilibrium_with": ["elemental Fe"]}, "unpaired_electrons": {"+3": 5, "+2": 4, "+1": 3, "0": 2}, "capture_of_a_carrier": {"charge_before": 2, "captures": "electron", "zero_phonon_line_eV": 1.57, "relaxation_energy_eV": 0.42, "mean_phonon_energy_meV": null, "huang_rhys_factor": null, "classical_barrier_to_nonradiative_capture_eV": null, "emission_peak_if_radiative_eV": 1.15, "emission_width_at_300_K_eV": null}, "further_charges_may_be_stable": true}, "bader_charges": {"method": "Bader's partition of r²SCAN's density in our DFT code, on VASP's structures and spins, in units of e. They are usually much smaller than formal charges.", "by_the_cell's_charge": {"+3": {"guest": 1.05, "nearest_neighbours": [{"element": "Se", "count": 4, "mean_charge": -0.96, "in_the_perfect_crystal": -1.04}]}, "+2": {"guest": 0.87, "nearest_neighbours": [{"element": "Mg", "count": 2, "mean_charge": 1.65, "in_the_perfect_crystal": 1.64}, {"element": "Zn", "count": 4, "mean_charge": 0.84, "in_the_perfect_crystal": 0.84}, {"element": "Se", "count": 4, "mean_charge": -1.03, "in_the_perfect_crystal": -1.04}]}, "+1": {"guest": 0.64, "nearest_neighbours": [{"element": "Zn", "count": 1, "mean_charge": 0.73, "in_the_perfect_crystal": 0.84}, {"element": "Se", "count": 4, "mean_charge": -1.04, "in_the_perfect_crystal": -1.04}]}, "0": {"guest": 0.35, "nearest_neighbours": [{"element": "Zn", "count": 3, "mean_charge": 0.73, "in_the_perfect_crystal": 0.84}, {"element": "Se", "count": 3, "mean_charge": -1.04, "in_the_perfect_crystal": -1.04}]}}}, "second_code": {"method": "Our DFT code repeated the stable states in r²SCAN as single points on VASP's structures and spins, with its own PAW files and its own energies of the elements. It then searched each for a lower electronic state, with the spin free and the atoms held. The structures, the band edges, any change in a larger supercell and any hydrogen-like estimate are taken from the first calculation, so those aren't checked.", "levels_above_valence_band": {"(+3/+2)": {"VASP_eV": 0.08, "dft_eV": 0.07, "difference_as_percent_of_the_gap": -0.2}, "(+2/+1)": {"VASP_eV": 1.06, "dft_eV": 1.08, "difference_as_percent_of_the_gap": 0.7}, "(+1/0)": {"VASP_eV": 2.54, "dft_eV": 2.56, "difference_as_percent_of_the_gap": 0.7}}, "formation_energy_from_the_elements_in_mid_gap": {"VASP_eV": 2.06, "dft_eV": 2.03, "difference_as_percent": -1.3}, "search_by_charge": {"+3": "It found no state more than 0.05 eV lower.", "+2": "It found no state more than 0.05 eV lower.", "+1": "It found no state more than 0.05 eV lower.", "0": "It found no state more than 0.05 eV lower."}}}, "HSE06": {"method": {"name": "HSE06 supercell at one k-point, with the atoms relaxed from where r²SCAN left them after a search in PBEsol, and corrected for its size, with r²SCAN's changes of energy in a larger supercell of 96 atoms", "program": "Our DFT code, after the semilocal runs in VASP 6.6.1, with our own scripts for the search, the relaxations and the size correction", "known_error": "As it's run here, against 9 measured levels of interstitials (all in Si or Ge), this method was 0.13 eV off on average, or 12% of the gap (28% at worst), where guessing mid-gap is 26% off. Any that it didn't find in the gap (2) count as at its edge. That missed our pass mark, since it lacked over a fifth of the levels. It gave no value for 1 more. The tests of the method as it's run here weren't blind: the calculation, and our rules for which values count, were refined after results on those cases had been seen, though nothing was fitted to them."}, "values": {"host_band_gap_eV": 2.64, "stable_charges": [2, 1, 0], "further_charges_may_be_stable": true, "transition_levels": [{"charges": "+2/+1", "above_valence_band_eV": 1.3, "below_conduction_band_eV": 1.34}, {"charges": "+1/0", "above_valence_band_eV": null, "below_conduction_band_eV": null}], "capture_of_a_carrier": {"charge_before": 2, "captures": "electron", "zero_phonon_line_eV": 1.34, "relaxation_energy_eV": 0.36, "mean_phonon_energy_meV": null, "huang_rhys_factor": null, "classical_barrier_to_nonradiative_capture_eV": null, "emission_peak_if_radiative_eV": 0.98, "emission_width_at_300_K_eV": null}}}, "DD-RSH-CAM": {"method": {"name": "DD-RSH-CAM supercell at one k-point, with the atoms relaxed from where r²SCAN left them after a search in PBEsol, and corrected for its size, with r²SCAN's changes of energy in a larger supercell of 96 atoms", "program": "Our DFT code, after the semilocal runs in VASP 6.6.1, with our own scripts for the search, the relaxations and the size correction", "known_error": "As it's run here, against 9 measured levels of interstitials (all in Si or Ge), this method was 0.23 eV off on average, or 20% of the gap (54% at worst), and mostly too high, where guessing mid-gap is 26% off. Any that it didn't find in the gap (2) count as at its edge. That missed our pass mark, since it lacked over a fifth of the levels. It gave no value for 1 more. The tests of the method as it's run here weren't blind: the calculation, and our rules for which values count, were refined after results on those cases had been seen, though nothing was fitted to them."}, "values": {"host_band_gap_eV": 3.37, "stable_charges": [2, 1, 0], "further_charges_may_be_stable": true, "transition_levels": [{"charges": "+2/+1", "above_valence_band_eV": 2.46, "below_conduction_band_eV": 0.91}, {"charges": "+1/0", "above_valence_band_eV": null, "below_conduction_band_eV": null}], "capture_of_a_carrier": {"charge_before": 1, "captures": "hole", "zero_phonon_line_eV": 2.46, "relaxation_energy_eV": 0.74, "mean_phonon_energy_meV": null, "huang_rhys_factor": null, "classical_barrier_to_nonradiative_capture_eV": null, "emission_peak_if_radiative_eV": 1.72, "emission_width_at_300_K_eV": 0.48}}}}, "agreement": "The functionals r²SCAN, HSE06 and DD-RSH-CAM agree that this defect can turn positive (a donor level), but not on its charges: in r²SCAN it is stable at a charge of +3, +2, +1 and 0; in HSE06 and DD-RSH-CAM at +2, +1 and 0. A level counts here however deep it is, and needn't dope the crystal. Further charges may be stable in each. The one level that can be compared is (+2/+1): r²SCAN, HSE06 and DD-RSH-CAM put it 40%, 49% and 73% of the way up their gaps, and differ by 33% of the gap. Levels that aren't settled in HSE06 and DD-RSH-CAM are left out of this comparison, and may differ more. These results aren't independent: the hybrids start from r²SCAN's structures and spins, or from each other's, and try no other charge, and r²SCAN takes HSE06's band edges.", "formation_energy_from_the_elements_in_mid_gap": {"about": "The guest comes from its element at 0 K, and any atom that it replaces returns to its own, so no compound limits their chemical potentials. The Fermi level is in the middle of HSE06's gap, and each method has its own lowest charge there. The elements have r²SCAN's structures and magnetic orders in each method, but for weak moments and moves worth under 0.05 eV, and any change that r²SCAN found in a larger supercell is added in each. Unless it's noted otherwise, the r²SCAN and rev-vdW-DF2 values are VASP's, shifted by our DFT code's difference from it on single points in r²SCAN. The HSE06 value comes from the same code and supercells as its levels, with no dispersion forces. The rev-vdW-DF2 value comes from single points in VASP on r²SCAN's structures and spins, at each charge within 0.5 eV of the lowest in r²SCAN. HSE06's and rev-vdW-DF2's formation energies haven't been checked against measurements.", "r²SCAN": {"program": "VASP, shifted towards our DFT code", "charge": 1, "energy_eV": 2.03}, "HSE06": {"no_value": "It isn't settled in this method."}, "rev-vdW-DF2": {"program": "VASP, shifted towards our DFT code", "charge": 1, "energy_eV": 2.36}, "agreement": {"on_the_sign": "they agree", "spread_eV": 0.33, "spread_as_percent_of_the_mean_size": 15}}, "explaining_quantities": {"about": "These are for the first supercell, and the charges that came out stable, except those whose energy is only an estimate. Each functional relaxes from the last one's structure, and stops once it's predicted to gain under 8 meV more (16 in r²SCAN, after its first step), so distances may be a few hundredths of an Å off its own minimum, or still the last one's. One k-point can split bonds that should be equal, by as much as 6% for a soft centre in a narrow gap, and so a splitting of that size doesn't show a real distortion. A guest's move off its site may be false too. Orbitals are Kohn–Sham ones at the supercell's one k-point, which misses the band edges, and count from that functional's own valence-band top with no correction for the cell's charge, so they aren't transition levels. The nearest atoms needn't all be bonded.", "host_band_edges_on_r²SCAN's_structure_with_the_mean_potentials_aligned": {"r²SCAN": {"valence_band_top_eV": 0.0, "conduction_band_bottom_eV": 2.12}, "HSE06": {"valence_band_top_eV": -0.35, "conduction_band_bottom_eV": 2.29}}, "host_static_permittivity_in_r²SCAN_principal_values": [8.8, 8.8, 8.8], "r²SCAN": {"moments_and_shares": "within VASP's atomic spheres", "by_charge": {"+3": {"nearest_atoms_Å": {"Se": [2.42, 2.42, 2.42, 2.42], "Zn": [3.02]}, "largest_move_of_a_host_atom_Å": 0.32, "the_cell's_moment_μB": 5, "moment_on_the_guest_μB": 3.61, "highest_filled_orbital": {"eV": -0.5, "percent_on_the_guest": 1}, "lowest_empty_orbital": {"eV": 0.67, "percent_on_the_guest": 84}}, "+2": {"nearest_atoms_Å": {"Se": [2.48, 2.49, 2.49, 2.49], "Zn": [2.99, 3.0, 3.0, 3.0], "Mg": [3.01, 3.02]}, "largest_move_of_a_host_atom_Å": 0.2, "the_cell's_moment_μB": 4, "moment_on_the_guest_μB": 3.34, "highest_filled_orbital": {"eV": 0.45, "percent_on_the_guest": 82}, "lowest_empty_orbital": {"eV": 1.22, "percent_on_the_guest": 87}}, "+1": {"nearest_atoms_Å": {"Se": [2.35, 2.38, 2.7, 2.7], "Zn": [2.47]}, "largest_move_of_a_host_atom_Å": 0.25, "the_cell's_moment_μB": 3, "moment_on_the_guest_μB": 2.85, "highest_filled_orbital": {"eV": 1.2, "percent_on_the_guest": 81}, "lowest_empty_orbital": {"eV": 2.77, "percent_on_the_guest": 84}}, "0": {"nearest_atoms_Å": {"Se": [2.35, 2.46, 2.47], "Zn": [2.46, 2.49, 2.58]}, "largest_move_of_a_host_atom_Å": 0.21, "the_cell's_moment_μB": 2, "moment_on_the_guest_μB": 2.32, "highest_filled_orbital": {"eV": 1.98, "percent_on_the_guest": 80}, "lowest_empty_orbital": {"eV": 3.37, "percent_on_the_guest": 10}}}}, "HSE06": {"moments_and_shares": "Hirshfeld's and Voronoi's, in our DFT code", "by_charge": {"+2": {"nearest_atoms_Å": {"Se": [2.49, 2.49, 2.49, 2.49], "Zn": [3.01, 3.01, 3.01, 3.01], "Mg": [3.02, 3.03]}, "largest_move_of_a_host_atom_Å": 0.2, "the_cell's_moment_μB": 4, "moment_on_the_guest_μB": 3.49, "highest_filled_orbital": {"eV": -0.39, "percent_on_the_guest": 33}, "lowest_empty_orbital": {"eV": 2.55, "percent_on_the_guest": 68}}, "+1": {"nearest_atoms_Å": {"Se": [2.35, 2.38, 2.7, 2.7], "Zn": [2.49]}, "largest_move_of_a_host_atom_Å": 0.24, "the_cell's_moment_μB": 3, "moment_on_the_guest_μB": 2.88, "highest_filled_orbital": {"eV": 1.03, "percent_on_the_guest": 57}, "lowest_empty_orbital": {"eV": 3.98, "percent_on_the_guest": 4}}}}, "DD-RSH-CAM": {"moments_and_shares": "Hirshfeld's and Voronoi's, in our DFT code", "by_charge": {"+2": {"nearest_atoms_Å": {"Se": [2.51, 2.51, 2.51, 2.51], "Zn": [3.02, 3.02, 3.02, 3.02], "Mg": [3.03, 3.04]}, "largest_move_of_a_host_atom_Å": 0.21, "the_cell's_moment_μB": 4, "moment_on_the_guest_μB": 3.7, "highest_filled_orbital": {"eV": -0.52, "percent_on_the_guest": 1}, "lowest_empty_orbital": {"eV": 4.12, "percent_on_the_guest": 44}}, "+1": {"nearest_atoms_Å": {"Se": [2.39, 2.39, 2.71, 2.71], "Zn": [2.5]}, "largest_move_of_a_host_atom_Å": 0.28, "the_cell's_moment_μB": 3, "moment_on_the_guest_μB": 3.2, "highest_filled_orbital": {"eV": 1.79, "percent_on_the_guest": 46}, "lowest_empty_orbital": {"eV": 4.62, "percent_on_the_guest": 6}}}}}, "structure": {"host": {"relaxed_in": "r²SCAN", "relaxed_by": "our DFT code", "cell": {"a": 5.738}, "sites": [["Mg", "1a", 0, 0, 0], ["Zn", "3c", 0, 0.5, 0.5], ["Se", "4e", 0.2562, 0.2562, 0.2562]], "starting_structure": "an ordered model of a disordered alloy, made by putting other elements into a structure from the Materials Project or the Crystallography Open Database and relaxing it with the learned potential PET-OMat"}, "defect_in_r²SCAN": {"supercell_vectors_Å": [[-5.738, -5.738, 5.738], [-5.738, 5.738, 5.738], [-5.738, 0.0, -11.475]], "the_16_nearest_atoms_from_the_guest_by_charge_Å": {"+3": [["Se", 1.38, 1.4, -1.41], ["Se", 1.37, -1.41, 1.41], ["Se", -1.37, -1.42, -1.4], ["Se", -1.38, 1.4, 1.42], ["Zn", 0.0, -3.02, 0.0], ["Zn", 0.01, 3.03, 0.0], ["Zn", 0.02, 0.01, 3.04], ["Zn", -0.02, 0.0, -3.04], ["Mg", -3.11, -0.02, 0.01], ["Mg", 3.11, -0.02, 0.0], ["Zn", 2.72, -2.73, -2.72], ["Zn", -2.71, -2.73, 2.73], ["Se", -1.43, 4.26, -1.47], ["Se", 1.44, 4.25, 1.49], ["Se", -1.43, 1.48, -4.27], ["Se", 1.43, 1.48, 4.28]], "+2": [["Se", 1.39, 1.45, -1.46], ["Se", 1.39, -1.46, 1.45], ["Se", -1.4, -1.47, -1.45], ["Se", -1.4, 1.45, 1.46], ["Zn", -0.02, -0.01, -2.99], ["Zn", 0.01, 0.01, 3.0], ["Zn", 0.0, -3.0, 0.0], ["Zn", 0.0, 3.0, 0.0], ["Mg", 3.01, -0.01, 0.0], ["Mg", -3.02, -0.01, 0.0], ["Se", 1.43, 4.26, 1.48], ["Se", -1.42, 4.27, -1.48], ["Se", -1.42, 1.48, -4.27], ["Se", 1.43, 1.47, 4.27], ["Se", 1.4, -1.48, -4.29], ["Se", -1.4, -1.49, 4.29]], "+1": [["Se", 1.53, -1.56, 0.87], ["Se", -1.58, 1.59, 0.83], ["Zn", -0.05, 0.03, 2.47], ["Se", -1.37, -1.34, -1.89], ["Se", 1.33, 1.39, -1.9], ["Zn", 2.93, 0.03, -0.5], ["Zn", -0.02, -2.97, -0.51], ["Zn", -3.0, 0.03, -0.55], ["Zn", -0.05, 3.02, -0.55], ["Zn", -0.03, 0.02, -3.51], ["Se", 1.36, 1.43, 3.85], ["Se", -1.44, -1.39, 3.85], ["Se", 4.31, 1.44, 0.91], ["Se", -1.45, -4.33, 0.91], ["Se", 1.37, 4.37, 0.9], ["Se", -4.37, -1.39, 0.88]], "0": [["Se", 0.94, 0.88, -1.97], ["Se", -2.06, 0.82, 1.06], ["Zn", -0.43, 2.41, -0.27], ["Se", 0.88, -2.07, 1.03], ["Zn", 2.44, -0.44, -0.3], ["Zn", -0.41, -0.46, 2.51], ["Se", -1.91, -1.95, -1.78], ["Zn", -0.51, -0.58, -3.31], ["Zn", -3.47, -0.57, -0.41], ["Zn", -0.53, -3.49, -0.4], ["Mg", 2.33, 2.3, 2.45], ["Se", 0.94, 3.91, 1.08], ["Se", 3.94, 0.9, 1.07], ["Se", 0.92, 0.9, 4.03], ["Se", -1.88, 3.79, -1.72], ["Se", 3.86, -1.89, -1.72]]}}}, "notes": {"on all the methods": ["Charges from +4 to −4 were calculated, in a supercell of 48 atoms whose images lie 9.9 Å apart. There, at one mean-value k-point, away from Γ, VASP relaxed 188 defect structures with PBEsol, and then, with r²SCAN, the best at each charge that the defect held. A relaxation stops, often at its first step in the second functional, once it is predicted to gain under 4 meV more in the first or 8 meV in the second (16 after its first step), and that gain is counted. One that runs out of steps may have up to 50 meV left. The size correction (after Kumagai and Oba) uses a static permittivity of 8.8. Of the structures in PBEsol, 96 began from random places, at charges of +3, +2, +1 and 0. An earlier best structure at each such charge was also relaxed further in PBEsol, towards a tolerance of 0.2 meV. Where PBEsol left other forms near the best there, the lowest few were relaxed in r²SCAN too. Last, seven in PBEsol began from the best structure of a nearby charge. That stage, with its finds carried to nearby charges, lowered the first supercell's own state by 0.05 eV at +1, 0.12 eV at 0, 0.10 eV at −1 and 0.24 eV at −2. Since the first supercell's size can decide between close structures, two more of them, at a charge of +2, were relaxed in r²SCAN in a larger one too. No clearly lower state came of that.", "Only its likeliest places and some random ones were calculated, so a lower one may have been missed.", "A guest that takes a host atom's site, and leaves that atom between the others, can count as this defect too, but the search often misses such forms. The values aren't compared with those of the two as separate defects, which may cost less.", "Only the nearest neighbours are listed, so longer bonds may be left out.", "Every value leaves out spin–orbit coupling, which in r²SCAN narrows the host's gap by 0.12 eV (6%).", "The host was relaxed with its symmetry kept. On a coarser k-mesh that both codes took, VASP's gap with the supercell's PAW files differs from our DFT code's in HSE06 by −0.017 eV (−0.7%), and in DD-RSH-CAM by −0.040 eV (−1.2%).", "DD-RSH-CAM's share of exact exchange comes from the electronic permittivity in r²SCAN, and wasn't made self-consistent. Fitted to the screening in the random-phase approximation on r²SCAN's bands, its inverse range is 1.21 Å⁻¹.", "The search can still miss a lower structure. In 91 settled defects of a random sample, twelve further random starting structures at each charge that they held lowered the least energy at some Fermi level by over 0.1 eV in 11, in r²SCAN's first supercell. The median of those falls was 0.4 eV (17% of the gap), and the largest 1.9 eV. Counting unstable charges too, 27 of 424 states fell by over 0.1 eV. This record's search had one more round than was tested there, and how often that still misses a structure wasn't measured.", "At a charge of +1, 0, −1 and −2, the search's last stage replaced its earlier state, for a gain of under 0.5 eV. That earlier state could still be the lower in a larger supercell or a hybrid.", "To scale any error here, 0.1 eV is 3.8% of this crystal's gap in HSE06. The tests and other runs of ours that the methods' notes cite mostly used earlier builds of the programs."], "on r²SCAN": ["At a charge of −3, HSE06's search found another spin lower, by up to 0.82 eV. That may not have been run or counted in r²SCAN, so its energy there may be too high, and a level wrong or missing.", "Aligned by the mean electrostatic potential, HSE06's valence-band top lies 0.35 eV below r²SCAN's, and its conduction-band bottom 0.17 eV above r²SCAN's, whose gap is 2.12 eV with the supercell's settings. Unless it is said below, a deep level stays put while those edges move, so its depth changes by that edge's shift.", "With r²SCAN, VASP also relaxed the states that are stable or nearly so in a larger supercell, of 96 atoms whose images lie 14.1 Å apart, and corrected them likewise. That changed their energies by −0.05 eV at +3, −0.01 eV at +2, −0.03 eV at +1 and 0.00 eV at 0. The results include those changes, while the structures and the relaxation that follows a capture are the first cell's. Any other charge takes the change of the nearest one that was repeated. Counting from the valence-band top, the first cell alone gave (+3/+2) at 0.04 eV; (+2/+1) at 1.09 eV; (+1/0) at 2.50 eV.", "At a charge of +2, with four unpaired electrons and 91% of the atoms' spin on one Fe, it has 4 Se at 2.49 Å, 4 Zn at 3.00 Å and 2 Mg at 3.01 Å. At a charge of +1, with three unpaired electrons and 96% of the atoms' spin on one Fe, it has 4 Se at 2.35 to 2.70 Å and 1 Zn at 2.47 Å. At a charge of +3, with five unpaired electrons and 81% of the atoms' spin on one Fe, it has 4 Se at 2.42 Å. At a charge of 0, with two unpaired electrons and 91% of the atoms' spin on one Fe, it has 3 Se at 2.35 to 2.47 Å and 3 Zn at 2.46 to 2.58 Å.", "At a charge of +2 the defect can capture an electron from the conduction-band bottom, which frees 1.57 eV. The atoms then rearrange, by 27.9 amu^½ Å in mass-weighted distance, and give 0.42 eV to phonons, so the emission peaks at 1.15 eV. Of that relaxation, 0.06 eV is the correction for the cell's size, mostly for the ions' polarisation beyond it. The motion and its forces are only those within the cell. An atom moves by 1.5 Å or more, even to the nearest copy of the final structure. Any error in HSE06's gap passes into these energies. So this capture's relaxation probably includes a step from one well to another, which one pair of parabolas doesn't describe, and no phonon energy, Huang–Rhys factor, barrier or width is given. This isn't the light of a transition within Fe's own d or f shells, which wasn't calculated. In our tests of an earlier version of this method in GaN, emission peaks were 0.15 to 0.9 eV too low, or 4 to 26% of its gap.", "At a charge of −4 at least one starting structure didn't settle, or moved atoms too far out for this cell, and is left out. Where Fe has a partly filled d or f shell, its levels are less sure, since r²SCAN misplaces such a shell. That near the valence-band top, and at so high a charge, (+3/+2) may not lie in the gap at all, given the error of the correction for the cell's size.", "With the Fermi level at the valence-band top, the formation energy is 10.17 eV at a charge of −2, 14.47 eV at −3 and 18.12 eV at −4. By these runs those charges are never stable, and in a larger cell the defect may not keep them.", "With the Fermi level less than 0.18 eV above the valence-band top its energy is below zero, so it would form until it had pushed the Fermi level back.", "The size correction reaches 1.9 eV in the first supercell, so the energy at a charge of +3 is less sure. The level (+3/+2) lies inside r²SCAN's own valence band, and would leave the gap if it moved with that edge to HSE06's. HSE06 often makes so wide a gap too narrow, by a few tenths of an eV or, in the widest, by over 2 eV, so levels may lie further from one edge or both than is given, and one just inside the true gap may be missed. The edges' error also passes into the formation energies of charged states, and of those with a shallow or localised carrier.", "The chemical potentials rest on energies at 0 K in r²SCAN, by our DFT code, of the elements, the host and any competing phases, each relaxed within its symmetry and searched for lower magnetic states in small cells. Those phases were picked from lists of known and predicted crystals by earlier calculations and learned potentials' estimates, so one may have been missed. Unmeasured cells that seem to be only the host with a little of the guest weren't counted."], "on HSE06": ["Our DFT code then relaxed the perfect cell and eight of the defect's structures in HSE06, on the same lattice. The perfect cell's atoms hardly moved. The valence-band top and the gap of 2.64 eV are HSE06's by our DFT code for the crystal's own cell, whose atoms were relaxed likewise, but on a k-mesh and with its symmetry kept. That hardly changed the gap.", "At each structure's end our DFT code searched for a lower electronic state, with the net spin free. The atoms were held in that search, so it can miss a state that is lower only once they have moved. At a charge of −3 the state that counts is that search's, with three unpaired electrons, and lies 0.82 eV below the state with one unpaired electron from which the search began, which is part of its gain on relaxing.", "With r²SCAN, VASP also relaxed the states that are stable or nearly so in a larger supercell, of 96 atoms whose images lie 14.1 Å apart, and corrected them likewise. That changed their energies by −0.05 eV at +3, −0.01 eV at +2, −0.03 eV at +1 and 0.00 eV at 0. HSE06 wasn't run in that cell, and its energies at those charges are given the same changes. Any other charge takes the change of the nearest one that was repeated.", "As the Fermi level rises through the gap, the defect's charge goes from +2 to +1, then 0. (+2/+1) lies 1.30 eV above the valence-band top and 1.34 eV below the conduction-band bottom. (+1/0) isn't settled: at a charge of 0, a further electron may well be held like the one before it, but this method can't show by how much. It isn't known whether the defect can turn negative.", "Counting from the valence-band top, the study from r²SCAN's energies, in the same gap, has (+3/+2) at 0.08 eV; (+2/+1) at 1.07 eV; (+1/0) at 2.54 eV.", "At a charge of +2, with four unpaired electrons and 87% of the atoms' spin on one Fe, it has 4 Se at 2.49 Å, 4 Zn at 3.01 Å and 2 Mg at 3.03 Å. At a charge of +1, with three unpaired electrons and 93% of the atoms' spin on one Fe, it has 4 Se at 2.35 to 2.70 Å and 1 Zn at 2.49 Å.", "The defect's own relaxation in HSE06 gained 0.01 eV at +3, 0.01 eV at +2, 0.01 eV at +1, 0.04 eV at 0, 0.03 eV at −1, 0.03 eV at −2, 0.90 eV at −3 and 0.06 eV at −4.", "At a charge of +2 the defect can capture an electron from the conduction-band bottom, which frees 1.34 eV. The atoms then rearrange, by 27.9 amu^½ Å in mass-weighted distance, and give 0.36 eV to phonons, so the emission peaks at 0.98 eV. Of that relaxation, 0.07 eV is the correction for the cell's size, mostly for the ions' polarisation beyond it. The motion and its forces are only those within the cell. An atom moves by 1.5 Å or more, even to the nearest copy of the final structure. Any error in HSE06's gap passes into these energies. So this capture's relaxation probably includes a step from one well to another, which one pair of parabolas doesn't describe, and no phonon energy, Huang–Rhys factor, barrier or width is given. This isn't the light of a transition within Fe's own d or f shells, which wasn't calculated. This hybrid's light, as it's calculated here, wasn't checked against measurement.", "At a charge of −4 at least one starting structure didn't settle, or moved atoms too far out for this cell, and is left out. Where Fe has a partly filled d or f shell, its levels are less sure, since its starting structures and spins come from semilocal functionals, and a hybrid too can misplace such a shell.", "These further numbers aren't settled. By HSE06's own states, at +3, +2, +1, 0, −1, −2, −3 and −4, (+1/0) lies 0.37 eV inside the conduction band.", "HSE06 often makes so wide a gap too narrow, by a few tenths of an eV or, in the widest, by over 2 eV, so levels may lie further from one edge or both than is given, and one just inside the true gap may be missed."], "on DD-RSH-CAM": ["Our DFT code then relaxed the perfect cell and nine of the defect's structures in DD-RSH-CAM, on the same lattice. The perfect cell's atoms moved by up to 0.02 Å, which gained 0.03 eV, and the defect's structures were given the same moves beforehand. The valence-band top and the gap of 3.37 eV are DD-RSH-CAM's by our DFT code for the crystal's own cell, whose atoms were relaxed likewise, but on a k-mesh and with its symmetry kept. That widened the gap by 0.01 eV. DD-RSH-CAM's share of exact exchange falls from 100% at short range to 17% at long range, which is the inverse of the crystal's electronic permittivity, and is half way between at 0.4 Å.", "At each structure's end our DFT code searched for a lower electronic state, with the net spin free. The atoms were held in that search, so it can miss a state that is lower only once they have moved. At a charge of −1 the state that counts is that search's, with three unpaired electrons, and lies 0.73 eV below the state with one unpaired electron from which the search began, which is part of its gain on relaxing. At a charge of −3 the state that counts is that search's, with three unpaired electrons, and lies 0.68 eV below the state with one unpaired electron from which the search began, which is part of its gain on relaxing. At a charge of −4 the state that counts is that search's, with four unpaired electrons, and lies 0.57 eV below the state with two unpaired electrons from which the search began, which is part of its gain on relaxing.", "With r²SCAN, VASP also relaxed the states that are stable or nearly so in a larger supercell, of 96 atoms whose images lie 14.1 Å apart, and corrected them likewise. That changed their energies by −0.05 eV at +3, −0.01 eV at +2, −0.03 eV at +1 and 0.00 eV at 0. DD-RSH-CAM wasn't run in that cell, and its energies at those charges are given the same changes. Any other charge takes the change of the nearest one that was repeated.", "As the Fermi level rises through the gap, the defect's charge goes from +2 to +1, then 0. (+2/+1) lies 2.46 eV above the valence-band top and 0.91 eV below the conduction-band bottom. (+1/0) isn't settled: at a charge of 0, a further electron may well be held like the one before it, but this method can't show by how much. It isn't known whether the defect can turn negative.", "Counting from the valence-band top, the study from r²SCAN's energies, in HSE06's gap of 2.6 eV, has (+3/+2) at 0.08 eV; (+2/+1) at 1.07 eV; (+1/0) at 2.54 eV. That puts (+3/+2) 2.56 eV, (+2/+1) 1.57 eV and (+1/0) 0.10 eV below HSE06's conduction-band bottom.", "At a charge of +2, with four unpaired electrons and 93% of the atoms' spin on one Fe, it has 4 Se at 2.51 Å, 4 Zn at 3.02 Å and 2 Mg at 3.03 Å. At a charge of +1, with three unpaired electrons and 92% of the atoms' spin on one Fe, it has 4 Se at 2.39 to 2.71 Å and 1 Zn at 2.50 Å.", "The defect's own relaxation in DD-RSH-CAM gained 0.02 eV at +3, 0.03 eV at +2, 0.04 eV at +1, 0.16 eV at 0, 1.00 eV at −1, 0.20 eV at −2, 2.33 eV at −3 and 1.19 eV at −4.", "At a charge of +1 the defect can capture a hole from the valence-band top, which frees 2.46 eV. The atoms then rearrange, by 28.0 amu^½ Å in mass-weighted distance, and give 0.74 eV to phonons, so the emission peaks at 1.72 eV. Of that relaxation, 0.18 eV is the correction for the cell's size, mostly for the ions' polarisation beyond it. The motion and its forces are only those within the cell. An atom moves by 1.5 Å or more, even to the nearest copy of the final structure. Any error in DD-RSH-CAM's gap passes into these energies. One pair of parabolas doesn't describe so long a move, so the phonons' energy, the Huang–Rhys factor and the barrier can't be trusted. This isn't the light of a transition within Fe's own d or f shells, which wasn't calculated. This hybrid's light, as it's calculated here, wasn't checked against measurement.", "At a charge of −4 at least one starting structure didn't settle, or moved atoms too far out for this cell, and is left out. Where Fe has a partly filled d or f shell, its levels are less sure, since its starting structures and spins come from semilocal functionals, and a hybrid too can misplace such a shell.", "These further numbers aren't settled. By DD-RSH-CAM's own states, at +3, +2, +1, 0, −1, −2, −3 and −4, (+1/0) lies 0.34 eV inside the conduction band."]}, "run_times": ["HSE06 single point, with a search for lower states, in our DFT code, 2 runs (48 to 49 atoms): 208 to 1,217 s each on 8 vCPUs (AMD EPYC, Intel Xeon).", "HSE06 relaxation, with a search for lower states, in our DFT code, 10 runs (48 to 49 atoms): 92 to 2,435 s each on 8 vCPUs (AMD EPYC, Intel Xeon).", "HSE06 band edges of the host in our DFT code, 2 runs (8 atoms): 11 s each on 16 vCPUs (AMD EPYC).", "HSE06 relaxation of the host's own cell in our DFT code (8 atoms): 14 s on 8 vCPUs (AMD EPYC).", "DD-RSH-CAM single point, with a search for lower states, in our DFT code, 2 runs (48 to 49 atoms): 636 to 664 s each on 8 vCPUs (AMD EPYC, Intel Xeon).", "DD-RSH-CAM relaxation, with a search for lower states, in our DFT code, 12 runs (48 to 49 atoms): 188 to 8,836 s each on 8 vCPUs (AMD EPYC, Intel Xeon).", "DD-RSH-CAM band edges of the host in our DFT code, 2 runs (8 atoms): 29 to 48 s each on 16 vCPUs (Intel Xeon).", "DD-RSH-CAM relaxation of the host's own cell in our DFT code (8 atoms): 32 s on 8 vCPUs (Intel Xeon).", "HSE06 single point of a reference in our DFT code (1 atoms): 43 s on 8 vCPUs (AMD EPYC).", "r²SCAN single point, with a search for lower states, in our DFT code, 5 runs (48 to 49 atoms): 69 to 166 s each on 8 vCPUs (AMD EPYC, Intel Xeon).", "r²SCAN single point of a reference in our DFT code (1 atoms): 4 s on 8 vCPUs (AMD EPYC)."]}